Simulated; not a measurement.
{"formula": "C14H13ClO4", "space_group": "P-1", "property": "Bader charges", "method": {"name": "r²SCAN+rVV10, with Bader's analysis of the density", "program": "our DFT code", "known_error": "In our tests on over 100 crystals, our DFT code's and VASP's mean charges of an element differed by 0.01 e in the median, and by about 0.3 e at most, in perchlorates, where our DFT code's match a calculation with all the electrons."}, "notes": ["Sites are numbered by element in the order of the structure's list, and are given only where an element's atoms differ by 0.05 e or more.", "A Bader charge is not an oxidation state: in a salt it's usually smaller, and in an alloy it also counts how the atoms share the space.", "Our own script averages the atoms' charges, and gives any maximum of the density on a bond between two like atoms of a non-metal or metalloid to those atoms.", "The remaining notes are on the crystal's structure and ground state.", "In a crystal of molecules, the gap in r²SCAN+rVV10 was typically 35 to 45% narrower than by G₀W₀ in our tests."], "structure": {"cell": {"a": 6.793, "b": 7.276, "c": 12.927, "alpha": 80.6, "beta": 76.17, "gamma": 84.78}, "sites": [["C", "2i", 0.0427, 0.0302, 0.12], ["C", "2i", 0.0528, 0.8434, 0.3862], ["C", "2i", 0.0888, 0.329, 0.1678], ["C", "2i", 0.1146, 0.6682, 0.7764], ["C", "2i", 0.1605, 0.9616, 0.8265], ["C", "2i", 0.1656, 0.1741, 0.1165], ["C", "2i", 0.2152, 0.4932, 0.146], ["C", "2i", 0.2397, 0.811, 0.7733], ["C", "2i", 0.2465, 0.5801, 0.0309], ["C", "2i", 0.2518, 0.4591, 0.3345], ["C", "2i", 0.264, 0.7603, 0.3872], ["C", "2i", 0.2832, 0.5595, 0.2228], ["C", "2i", 0.3553, 0.825, 0.4692], ["C", "2i", 0.4005, 0.729, 0.1995], ["H", "2i", -0.0055, 0.7943, 0.3247], ["H", "2i", 0.0475, 0.1967, 0.5352], ["H", "2i", 0.0582, 0.9949, 0.3686], ["H", "2i", 0.1056, 0.9134, 0.0782], ["H", "2i", 0.0976, 0.6217, 0.0129], ["H", "2i", 0.259, 0.0701, 0.8271], ["H", "2i", 0.2565, 0.7924, 0.5488], ["H", "2i", 0.3224, 0.1676, 0.0723], ["H", "2i", 0.312, 0.4731, 0.9798], ["H", "2i", 0.3416, 0.6984, 0.0097], ["H", "2i", 0.3674, 0.9756, 0.4498], ["H", "2i", 0.3981, 0.8022, 0.7313], ["H", "2i", 0.5049, 0.7559, 0.469], ["O", "2i", 0.2295, 0.2931, 0.359], ["O", "2i", 0.2639, 0.5595, 0.4112], ["O", "2i", 0.4006, 0.814, 0.2844], ["O", "2i", 0.4972, 0.2086, 0.8875], ["Cl", "2i", 0.2211, 0.4776, 0.713]], "relaxed_in": "r²SCAN+rVV10", "starting_structure": "a measured one from the Crystallography Open Database"}, "values": {"mean_charges_e": {"C": 0.29, "H": 0.07, "O": -1.18, "Cl": -0.25}, "charges_of_unlike_sites_e": {"C1": -0.03, "C2": -0.04, "C3": 0.02, "C4": 0.04, "C5": -0.03, "C6": -0.02, "C7": 0.01, "C8": 0.0, "C9": -0.05, "C10": 1.65, "C11": 0.9, "C12": -0.02, "C13": 0.0, "C14": 1.64, "H1": 0.03, "H2": 0.08, "H3": 0.06, "H4": 0.06, "H5": 0.05, "H6": 0.11, "H7": 0.05, "H8": 0.1, "H9": 0.08, "H10": 0.08, "H11": 0.06, "H12": 0.09, "H13": 0.05, "O1": -1.22, "O2": -1.13, "O3": -1.14, "O4": -1.22}, "mean_basin_volumes_Å3": {"C": 9.1, "H": 6.3, "O": 16.1, "Cl": 28.7}}, "ground_state": {"method": "r²SCAN+rVV10", "program": "our DFT code", "energy_above_hull_meV_per_atom": 219, "magnetic_order": "none"}, "notes_on_the_results": {"notes": ["The remaining notes are on the crystal's structure and ground state.", "Its volume ends 6% smaller than in the measured structure from which it began. The calculation leaves out thermal and zero-point expansion."]}, "run_times": {"this_property": ["Our DFT code, r²SCAN+rVV10 single point with Bader charges (64 atoms, 80 k-points): 45 s on 16 vCPUs (AMD EPYC)."]}}